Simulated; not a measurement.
{"material": "Pb(111) on Ta-ended Ta₂N(10−11) (ε-Fe₂N structure)", "family": "metal films on conducting carbides and nitrides", "design": {"metal": "Pb(111)", "substrate": "Ta2N(10-11):Ta"}, "interface": "Pb(111) on Ta-ended Ta₂N(10−11) (ε-Fe₂N structure)", "metal_structure": "fcc", "model": "A clean film on a clean face, at 0 K. It is strained to a common cell with at least six of its atoms to a layer, and never to a smaller one or a multiple of that, even where the two lattices match, so it usually meets the face at many different sites. The work of adhesion is the work to part them, or twice the metal's surface energy if that is less. The contact angle follows from it by the Young–Dupré equation.", "method": "r²SCAN+rVV10 with PAW at 450 eV, in the DFT code. The learned potential PET-MAD searched for the face's reconstruction and the film's placing, and DFT relaxed the lowest that it found, with the ceramic's lower half held and the film's outer layers rigid. There is no dipole correction. Each material's crystal and surface energy, and an insulator's band edges, were calculated once beforehand, and aren't among this design's timed runs.", "check_against_measurements": {"summary": "The work of adhesion was compared with published wetting, mostly read at second hand (Samsonov 1980, Xiao 1996, Nicholas 1998, Frage 2002, and others). Nearly all is of liquid drops, whose works were divided by 0.78, the median ratio of the liquids' measured tensions to the calculated surface energies. Only six pairs on these crystals were scored, too few for a verdict. Changes between Ag, Cu, Co and Ni on TiN were 0.89 J/m² off, against 1.68 for predicting none. The one change of substrate was 2.7 J/m² off, against a single doubtful angle for Co on ZrN, so the least change is supported only for a change of metal. On TiN and TiC, Ag, Cu, Co and Sn came out 0.5 to 1.2 J/m² too high. Pairs that reacted in the laboratory or were disputed were left out, though some are allowed here, such as Co on TiC. The angle was not scored, and the height is unchecked. Those six are all on the rock salt structure. Two that were found later, Cu on Mo₂C and Ag on Ti₂SnC, were missed by 0.1 and 0.2 J/m². The second was calculated to wet fully, so its value is just twice silver's surface energy. The other structures are unchecked, as are films of Sb, Bi and compounds.", "properties": {"work of adhesion": {"bar": "missed, with an error in a change of 1.30 J/m² where at most 0.45 was allowed, on 4 independent changes where 8 were needed", "least_change_taken_as_resolved": "1.5 J/m²"}}}, "warnings": ["This face's ending names its highest atoms, or an ionic crystal's highest cation, which needn't make up its whole outer plane."], "caution": "Some of these results are doubtful; see the notes after them.", "work_of_adhesion_J_per_m2": 0.93, "work_to_part_J_per_m2": 2.63, "work_to_part_before_sides_relax_J_per_m2": 3.17, "work_to_part_by_PET_MAD_J_per_m2": 2.24, "given_back_as_sides_relax_J_per_m2": {"film": 0.43, "ceramic": 0.11}, "contact_angle_degrees": 0, "metal_surface_energy_J_per_m2": 0.47, "ceramic_surface_energy_mean_of_both_faces_J_per_m2": 3.28, "first_layer_above_highest_ceramic_atom_angstrom": 1.73, "first_layer_to_nearest_ceramic_atom": {"Pb–Ta": {"least_angstrom": 2.89, "mean_angstrom": 2.98, "film_atoms": 10, "film_atoms_near_the_least": 10, "near_means_within_angstrom": 0.35}, "Pb–N": {"least_angstrom": 3.43, "mean_angstrom": 3.78, "film_atoms": 10, "film_atoms_near_the_least": 6, "near_means_within_angstrom": 0.35}}, "in_the_top_angstrom_of_a_cell_of_the_bare_face": "3 Ta", "area_angstrom2": 106.4, "film_principal_strains": [0.0327, -0.0308], "angle_as_laid_between_film_shortest_in_plane_bond_and_face_shortest_repeat_degrees": 11.1, "k_mesh": [4, 2, 1], "crystals": ["Ta₂N is indexed in P-31m, with a = 5.279 Å, c = 4.921 Å, as DFT relaxed it. It started from the Materials Project's entry mp-1079438, which PET-MAD relaxed first."], "structure_relaxed_by_PET_MAD": {"cell_angstrom": [[5.286, 4.913, 0.0], [-11.078, 9.826, 0.0], [0.0, 0.0, 31.086]], "elements": ["Ta", "Ta", "Ta", "Ta", "Ta", "Ta", "Ta", "Ta", "Ta", "N", "N", "N", "Ta", "Ta", "Ta", "N", "N", "N", "Ta", "Ta", "Ta", "N", "N", "N", "Ta", "Ta", "Ta", "Ta", "Ta", "Ta", "Ta", "Ta", "Ta", "Ta", "Ta", "Ta", "N", "N", "N", "Ta", "Ta", "Ta", "N", "N", "N", "Ta", "Ta", "Ta", "N", "N", "N", "Ta", "Ta", "Ta", "Ta", "Ta", "Ta", "Ta", "Ta", "Ta", "Ta", "Ta", "Ta", "N", "N", "N", "Ta", "Ta", "Ta", "N", "N", "N", "Ta", "Ta", "Ta", "N", "N", "N", "Ta", "Ta", "Ta", "Pb", "Pb", "Pb", "Pb", "Pb", "Pb", "Pb", "Pb", "Pb", "Pb", "Pb", "Pb", "Pb", "Pb", "Pb", "Pb", "Pb", "Pb", "Pb", "Pb", "Pb", "Pb", "Pb", "Pb", "Pb", "Pb", "Pb", "Pb", "Pb", "Pb", "Pb", "Pb", "Pb", "Pb", "Pb", "Pb", "Pb", "Pb", "Pb", "Pb"], "positions_angstrom": [[-4.252, 8.153, 14.623], [-2.06, 3.048, 14.744], [-5.771, 12.883, 14.66], [-6.887, 7.669, 14.16], [0.537, 7.647, 14.162], [2.542, 2.747, 14.086], [-3.782, 10.796, 13.614], [-1.858, 5.906, 13.727], [0.125, 0.964, 13.718], [-1.706, 10.67, 13.35], [0.239, 5.75, 13.392], [-8.891, 10.686, 13.303], [-4.904, 5.686, 13.045], [2.354, 5.684, 13.046], [-6.777, 10.543, 13.009], [-3.41, 7.181, 12.888], [-1.426, 2.261, 12.875], [-5.292, 12.077, 12.79], [-9.151, 8.759, 12.544], [-1.939, 8.717, 12.643], [0.019, 3.824, 12.643], [-7.024, 8.598, 12.221], [0.218, 8.611, 12.295], [2.16, 3.71, 12.25], [-4.872, 8.464, 11.924], [-2.892, 3.598, 11.972], [-6.753, 13.406, 11.937], [-7.182, 6.653, 11.365], [0.018, 6.658, 11.394], [-9.133, 11.59, 11.356], [-2.898, 6.436, 10.911], [-0.952, 1.526, 10.912], [-4.819, 11.333, 10.867], [-7.184, 9.47, 10.233], [0.041, 9.465, 10.281], [1.968, 4.566, 10.272], [-5.033, 9.366, 9.996], [-3.102, 4.453, 9.996], [4.115, 4.453, 9.996], [-10.112, 9.261, 9.728], [-2.895, 9.261, 9.728], [-0.965, 4.348, 9.728], [-1.424, 10.784, 9.438], [0.506, 5.871, 9.438], [-8.641, 10.784, 9.438], [-5.249, 7.405, 9.107], [1.968, 7.405, 9.107], [-7.18, 12.318, 9.107], [-3.124, 7.325, 8.883], [-1.193, 2.412, 8.883], [-5.054, 12.238, 8.883], [-2.916, 12.102, 8.646], [-0.985, 7.188, 8.646], [0.946, 2.275, 8.646], [-3.265, 5.369, 8.083], [3.951, 5.369, 8.083], [-5.196, 10.282, 8.083], [-1.098, 9.999, 7.452], [0.833, 5.086, 7.452], [-8.314, 9.999, 7.452], [-3.331, 8.173, 6.89], [-1.4, 3.26, 6.89], [-5.261, 13.086, 6.89], [-8.413, 8.068, 6.614], [-1.196, 8.068, 6.614], [0.734, 3.155, 6.614], [-6.277, 8.058, 6.505], [0.939, 8.058, 6.505], [2.87, 3.144, 6.505], [-4.723, 9.529, 6.042], [-2.792, 4.616, 6.042], [4.425, 4.616, 6.042], [-3.233, 11.056, 5.957], [-1.303, 6.143, 5.957], [0.628, 1.229, 5.957], [-6.467, 6.242, 5.5], [0.75, 6.242, 5.5], [-8.397, 11.155, 5.5], [-4.422, 5.922, 5.64], [2.795, 5.922, 5.64], [-6.352, 10.836, 5.64], [-11.724, 22.291, 17.054], [-6.747, 20.115, 16.764], [-7.48, 23.139, 15.968], [-14.639, 20.931, 16.598], [-4.357, 14.402, 16.732], [-5.202, 17.503, 16.268], [-9.384, 17.011, 17.268], [-9.858, 20.018, 15.994], [-6.663, 10.41, 16.028], [-7.682, 14.793, 15.996], [-11.577, 21.748, 20.022], [-7.6, 17.434, 19.988], [-8.265, 20.79, 19.583], [-9.07, 24.236, 19.682], [-3.832, 12.883, 19.86], [-4.486, 16.346, 19.329], [-4.974, 19.778, 19.9], [-11.09, 18.31, 19.833], [-1.25, 15.415, 19.824], [-6.994, 13.991, 19.642], [-12.294, 19.918, 22.726], [-8.392, 15.496, 22.726], [-9.022, 18.935, 22.726], [-9.652, 22.374, 22.726], [-4.489, 11.074, 22.726], [-5.119, 14.513, 22.726], [-5.749, 17.953, 22.726], [-6.379, 21.392, 22.726], [-1.846, 13.531, 22.726], [-2.476, 16.97, 22.726], [-10.952, 23.848, 25.586], [-7.05, 19.426, 25.586], [-7.68, 22.866, 25.586], [-13.595, 21.392, 25.586], [-3.147, 15.005, 25.586], [-3.777, 18.444, 25.586], [-9.693, 16.97, 25.586], [-10.322, 20.409, 25.586], [-5.79, 12.548, 25.586], [-6.42, 15.987, 25.586]]}, "structure_relaxed_by_DFT": {"cell_angstrom": [[5.286, 4.913, 0.0], [-11.078, 9.826, 0.0], [0.0, 0.0, 31.086]], "elements": ["Ta", "Ta", "Ta", "Ta", "Ta", "Ta", "Ta", "Ta", "Ta", "N", "N", "N", "Ta", "Ta", "Ta", "N", "N", "N", "Ta", "Ta", "Ta", "N", "N", "N", "Ta", "Ta", "Ta", "Ta", "Ta", "Ta", "Ta", "Ta", "Ta", "Ta", "Ta", "Ta", "N", "N", "N", "Ta", "Ta", "Ta", "N", "N", "N", "Ta", "Ta", "Ta", "N", "N", "N", "Ta", "Ta", "Ta", "Ta", "Ta", "Ta", "Ta", "Ta", "Ta", "Ta", "Ta", "Ta", "N", "N", "N", "Ta", "Ta", "Ta", "N", "N", "N", "Ta", "Ta", "Ta", "N", "N", "N", "Ta", "Ta", "Ta", "Pb", "Pb", "Pb", "Pb", "Pb", "Pb", "Pb", "Pb", "Pb", "Pb", "Pb", "Pb", "Pb", "Pb", "Pb", "Pb", "Pb", "Pb", "Pb", "Pb", "Pb", "Pb", "Pb", "Pb", "Pb", "Pb", "Pb", "Pb", "Pb", "Pb", "Pb", "Pb", "Pb", "Pb", "Pb", "Pb", "Pb", "Pb", "Pb", "Pb"], "positions_angstrom": [[-4.2, 8.177, 14.58], [-2.052, 3.12, 14.684], [-5.813, 12.951, 14.6], [-6.847, 7.716, 14.151], [0.532, 7.72, 14.132], [2.529, 2.766, 14.083], [-3.77, 10.788, 13.556], [-1.843, 5.932, 13.718], [0.117, 0.996, 13.727], [-1.696, 10.704, 13.334], [0.241, 5.787, 13.378], [-8.919, 10.697, 13.298], [-4.904, 5.71, 13.014], [2.351, 5.684, 13.051], [-6.787, 10.554, 12.99], [-3.39, 7.182, 12.864], [-1.429, 2.261, 12.865], [-5.296, 12.08, 12.786], [-9.15, 8.771, 12.481], [-1.92, 8.731, 12.563], [0.012, 3.844, 12.56], [-7.018, 8.599, 12.201], [0.219, 8.618, 12.239], [2.144, 3.706, 12.238], [-4.863, 8.488, 11.921], [-2.898, 3.588, 11.938], [-6.76, 13.415, 11.908], [-7.169, 6.651, 11.353], [0.042, 6.654, 11.376], [-9.112, 11.582, 11.35], [-2.872, 6.431, 10.897], [-0.938, 1.52, 10.902], [-4.834, 11.34, 10.859], [-7.181, 9.463, 10.221], [0.039, 9.462, 10.249], [1.969, 4.56, 10.25], [-5.033, 9.366, 9.996], [-3.102, 4.453, 9.996], [4.115, 4.453, 9.996], [-10.112, 9.261, 9.728], [-2.895, 9.261, 9.728], [-0.965, 4.348, 9.728], [-1.424, 10.784, 9.438], [0.506, 5.871, 9.438], [-8.641, 10.784, 9.438], [-5.249, 7.405, 9.107], [1.968, 7.405, 9.107], [-7.18, 12.318, 9.107], [-3.124, 7.325, 8.883], [-1.193, 2.412, 8.883], [-5.054, 12.238, 8.883], [-2.916, 12.102, 8.646], [-0.985, 7.188, 8.646], [0.946, 2.275, 8.646], [-3.265, 5.369, 8.083], [3.951, 5.369, 8.083], [-5.196, 10.282, 8.083], [-1.098, 9.999, 7.452], [0.833, 5.086, 7.452], [-8.314, 9.999, 7.452], [-3.331, 8.173, 6.89], [-1.4, 3.26, 6.89], [-5.261, 13.086, 6.89], [-8.413, 8.068, 6.614], [-1.196, 8.068, 6.614], [0.734, 3.155, 6.614], [-6.277, 8.058, 6.505], [0.939, 8.058, 6.505], [2.87, 3.144, 6.505], [-4.723, 9.529, 6.042], [-2.792, 4.616, 6.042], [4.425, 4.616, 6.042], [-3.233, 11.056, 5.957], [-1.303, 6.143, 5.957], [0.628, 1.229, 5.957], [-6.467, 6.242, 5.5], [0.75, 6.242, 5.5], [-8.397, 11.155, 5.5], [-4.422, 5.922, 5.64], [2.795, 5.922, 5.64], [-6.352, 10.836, 5.64], [-11.818, 22.396, 16.978], [-6.739, 20.028, 16.702], [-7.483, 23.074, 16.011], [-14.705, 20.92, 16.453], [-4.396, 14.347, 16.708], [-5.25, 17.427, 16.216], [-9.455, 17.08, 17.138], [-9.871, 20.079, 15.942], [-6.782, 10.492, 15.976], [-7.774, 14.754, 15.984], [-11.6, 21.791, 19.898], [-7.642, 17.442, 19.85], [-8.286, 20.86, 19.429], [-9.079, 24.3, 19.416], [-3.884, 12.979, 19.766], [-4.516, 16.425, 19.204], [-5.031, 19.789, 19.742], [-11.145, 18.374, 19.674], [-1.226, 15.568, 19.648], [-7.051, 14.093, 19.21], [-12.295, 19.927, 22.513], [-8.393, 15.505, 22.513], [-9.022, 18.944, 22.513], [-9.652, 22.383, 22.513], [-4.49, 11.083, 22.513], [-5.12, 14.522, 22.513], [-5.75, 17.961, 22.513], [-6.38, 21.401, 22.513], [-1.847, 13.54, 22.513], [-2.477, 16.979, 22.513], [-10.953, 23.857, 25.373], [-7.051, 19.435, 25.373], [-7.68, 22.874, 25.373], [-13.596, 21.401, 25.373], [-3.148, 15.013, 25.373], [-3.778, 18.453, 25.373], [-9.694, 16.979, 25.373], [-10.323, 20.418, 25.373], [-5.791, 12.557, 25.373], [-6.421, 15.996, 25.373]]}, "work_of_adhesion_is_capped": "The calculated work to part is larger than the metal's own work of cohesion, so the work of adhesion is the latter. The work to part is the interface's, and a margin of under about 0.1 J/m² doesn't settle which would break first.", "notes_on_the_results": {"warnings": ["The first layer's atoms have moved sideways against one another by 1.1 Å in rms, so that layer has turned or rearranged under the rest of the film, and the results are for that structure. In PET-MAD this placing takes 2.24 J/m² to part, against a median of 2.22 for all 16.", "Relaxed from where they part, the two sides would give 2.72 J/m². The work to part is less, since a side lies lower when it's relaxed as it was first made."]}, "run_times": ["search of a film's placings with PET-MAD (121 atoms): 73 s on 16 vCPUs (Intel Xeon).", "r²SCAN+rVV10 relaxation of a slab, 5 runs (40 to 121 atoms): 38 to 843 s each on 16 vCPUs (AMD EPYC, Intel Xeon)."]}